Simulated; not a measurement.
{"formula": "Ba2CeThO6", "space_group": "P2_1/c", "property": "electric field gradients and quadrupole couplings", "method": {"name": "r²SCAN", "program": "dft", "known_error": "In our tests on 74 crystals, 83 quadrupole couplings of various elements lay typically 10% from the measured ones, and within 25% four times in five, though small ones can be far off."}, "notes": ["The gradients are for atoms at rest. Vzz is the tensor's principal value of largest size. A coupling is the size of eQVzz/h, for the isotope's tabulated quadrupole moment Q (Stone, IAEA, INDC(NDS)-0833, 2021). A site's number counts its element's sites in the structure's order.", "Spin–orbit coupling is left out, which can move the gradients at and beside Ce and Th. In our tests it moved some heavy elements' by next to nothing, and Bi's in Bi₂Se₃ by over half.", "We haven't compared a gradient at Th with measurement, so the known error doesn't cover it.", "The remaining notes are on the crystal's structure and ground state.", "The gap in r²SCAN is typically 20 to 30% too narrow, by our tests.", "With spin–orbit coupling a gap in r²SCAN is usually too narrow, so it needn't be nearer the real one than the gap without."], "values": {"sites": {"Ba": {"Vzz_1e21_V_per_m2": -8.8, "asymmetry": 0.08, "isotope": "137Ba", "quadrupole_coupling_size_MHz": 50.2, "highest_NQR_line_MHz": 25.1}, "Ce": {"Vzz_1e21_V_per_m2": 3.54, "asymmetry": 0.78}, "Th": {"Vzz_1e21_V_per_m2": 8.71, "asymmetry": 0.77, "isotope": "229Th", "quadrupole_coupling_size_MHz": 655, "highest_NQR_line_MHz": 180}, "O1": {"Vzz_1e21_V_per_m2": -1.79, "asymmetry": 0.76, "Vzz_axis": "towards a neighbouring Th", "isotope": "17O", "quadrupole_coupling_size_MHz": 1.11, "highest_NQR_line_MHz": 0.306}, "O2": {"Vzz_1e21_V_per_m2": -1.76, "asymmetry": 0.75, "Vzz_axis": "towards a neighbouring Th", "isotope": "17O", "quadrupole_coupling_size_MHz": 1.09, "highest_NQR_line_MHz": 0.3}, "O3": {"Vzz_1e21_V_per_m2": -1.55, "asymmetry": 0.73, "Vzz_axis": "towards a neighbouring Th", "isotope": "17O", "quadrupole_coupling_size_MHz": 0.961, "highest_NQR_line_MHz": 0.266}}}, "structure": {"cell": {"a": 6.3, "b": 6.319, "c": 10.894, "beta": 125.22}, "sites": [["Ba", "4e", 0.2413, 0.0275, 0.7498], ["Ce", "2a", 0, 0, 0], ["Th", "2d", 0.5, 0, 0.5], ["O", "4e", 0.1664, 0.2183, 0.4533], ["O", "4e", 0.2341, 0.7131, 0.4535], ["O", "4e", 0.3332, 0.0233, 0.2469]], "relaxed_in": "r²SCAN", "starting_structure": "a calculated one from the Alexandria database"}, "ground_state": {"method": "r²SCAN", "program": "dft", "energy_above_hull_meV_per_atom": 8, "magnetic_order": "none"}, "notes_on_the_results": {"notes": ["By Löwdin's projections, O1's p orbital along the axis of Vzz holds 1.61 electrons, and the two across it 1.64 each on average; O2's p orbital along the axis of Vzz holds 1.60 electrons, and the two across it 1.64 each on average; O3's p orbital along the axis of Vzz holds 1.61 electrons, and the two across it 1.64 each on average. These counts move charge from anions to cations, so they compare only between sites with like neighbours, and to about 0.03 electron. In our tests an imbalance of under 0.2 electron followed the gradient poorly."]}, "run_times": {"this_property": ["r²SCAN single point with electric field gradients (20 atoms, 120 k-points): 10 s on 16 vCPUs (AMD EPYC).", "r²SCAN single point (20 atoms, 120 k-points): 15 s on 16 vCPUs (AMD EPYC).", "Together these used 6.7 vCPU-minutes."]}}